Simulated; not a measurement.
{"series": "the dangling bond left at site 116 in a stack of HfO₂/SiO₂ on Si(001), and in stacks of the same bonding, by the high-κ layer's share of Zr", "what_changes": "the high-κ layer's share of Zr", "about": "These values are gathered from the members' own records, and the series may have further members that aren't given here. A pair of members is compared in the methods that have both. The methods disagree on it if two put it in opposite orders, each by more than any stated margin, and it's otherwise too close to tell if one is within that margin. Signs are counted likewise. A percentage is null where the mean size is within the margin. Agreement between methods doesn't show that they're right.", "quantities": [{"quantity": "the level +1/0, in eV over the valence edge that each member names", "methods_and_checks": ["Plane-wave PAW DFT, with waves that fade out about a cutoff of 510 eV and end at 561, the one k-point (¼, ¼, ¼) and 0.01 eV of Gaussian smearing. The meta-GGA r²SCAN and the screened hybrid HSE06 each relaxed all the atoms, at a fixed lattice. Each cell is a periodic stack of 200 to 350 atoms or so, and a charge's images are corrected for in a model of layered dielectrics. Each charge has the lowest form that a search found near that site with the charge kept at the defect. Where a level lies outside the stack's gap, one of its charges is only metastable, and may lie several eV over a form that gives its carrier to the bands. A layer's band edges are calculated apart, in the same functional on a k-mesh, and lined up by the potential at its inner atoms. They are the bulk material's, and lack a thin layer's confinement, though a monolayer's are those of the lone sheet. A crystal's have r²SCAN's shift from spin–orbit coupling, which nothing else has, and a glass's lie in the tails of its bands. Against 10 measured levels of dangling bonds at Si and SiC under SiO₂, HSE06 was 0.58 eV off on average (28% of the gap). That failed our check, as it did no better between like cases than predicting no change. On Si its +1/0 levels were on average 0.31 eV too low (28%), and its 0/−1 levels 0.13 eV too high (12%). On SiC those of a C adatom over a second-layer C, which may not be the measured centre, were 2.01 eV too high (62%). Against 46 measured levels of main-group defects in bulk crystals, placed in the middle of such stacks' channels, HSE06 gave a value for 43, and was 0.13 eV off on average (7% of the gap). That missed our marks, but beat predicting no change between like cases. Against 24 measured levels of transition metals placed likewise, HSE06 was 0.18 eV off on average (13% of the gap). That passed our check. Against 9 measured levels in insulators, which are less surely assigned, HSE06 gave a value for 7, and was 0.54 eV off on average (8% of the insulator's calculated gap), mostly too low. That missed our marks, but beat predicting no change between like cases. Against 36 measured valence offsets at insulators, HSE06 was 0.73 eV off on average (36% of their size), mostly too low. That missed our marks, but beat predicting no change between like cases. HSE06's isotropic hyperfine couplings were a median of 22% from 9 measured ones. That missed our marks, but beat predicting no change between like cases."], "members": [{"member": "0%: a dangling bond on Si, backed by three Si, 0.7 Å into the Si from interface 4, the lower (001) face of Si under SiO₂ (at H116), from the valence edge of Si", "note": "In r²SCAN the search found a lower electronic state for charge +1, whose energy is given without a relaxation of its own.", "HSE06": -0.08, "HISS": 0.0, "TASK": -0.31, "r²SCAN": -0.21}, {"member": "48%: a dangling bond on Si, backed by three Si, 0.7 Å into the Si from interface 4, the lower (001) face of Si under SiO₂ (at H116), from the valence edge of Si", "note": "In r²SCAN the search found a lower electronic state for charge +1, whose energy is given without a relaxation of its own.", "HSE06": -0.08, "HISS": 0.0, "TASK": -0.33, "r²SCAN": -0.2}, {"member": "100%: a dangling bond on Si, backed by three Si, 0.7 Å into the Si from interface 4, the lower (001) face of Si under SiO₂ (at H116), from the valence edge of Si", "note": "In r²SCAN the search found a lower electronic state for charge +1, whose energy is given without a relaxation of its own.", "HSE06": -0.06, "HISS": 0.02, "TASK": -0.3, "r²SCAN": -0.21}], "agreement": {"margin": 0.05, "HISS against HSE06": {"on_each_member's_sign": {"agree": 0, "disagree": 0, "too_close_to_tell": 3}, "on_each_pair's_order": {"agree": 0, "disagree": 0, "too_close_to_tell": 3}, "mean_difference": 0.08, "mean_absolute_difference_as_percent_of_the_mean_size": 109.1, "mean_absolute_difference_in_changes_between_members_as_percent_of_their_mean_size": null}, "TASK against HSE06": {"on_each_member's_sign": {"agree": 3, "disagree": 0}, "on_each_pair's_order": {"agree": 0, "disagree": 0, "too_close_to_tell": 3}, "mean_difference": -0.24, "mean_absolute_difference_as_percent_of_the_mean_size": 327.3, "mean_absolute_difference_in_changes_between_members_as_percent_of_their_mean_size": null}, "r²SCAN against HSE06": {"on_each_member's_sign": {"agree": 3, "disagree": 0}, "on_each_pair's_order": {"agree": 0, "disagree": 0, "too_close_to_tell": 3}, "mean_difference": -0.133, "mean_absolute_difference_as_percent_of_the_mean_size": 181.8, "mean_absolute_difference_in_changes_between_members_as_percent_of_their_mean_size": null}}}, {"quantity": "the level 0/−1, in eV over the valence edge that each member names", "methods_and_checks": ["Plane-wave PAW DFT, with waves that fade out about a cutoff of 510 eV and end at 561, the one k-point (¼, ¼, ¼) and 0.01 eV of Gaussian smearing. The meta-GGA r²SCAN and the screened hybrid HSE06 each relaxed all the atoms, at a fixed lattice. Each cell is a periodic stack of 200 to 350 atoms or so, and a charge's images are corrected for in a model of layered dielectrics. Each charge has the lowest form that a search found near that site with the charge kept at the defect. Where a level lies outside the stack's gap, one of its charges is only metastable, and may lie several eV over a form that gives its carrier to the bands. A layer's band edges are calculated apart, in the same functional on a k-mesh, and lined up by the potential at its inner atoms. They are the bulk material's, and lack a thin layer's confinement, though a monolayer's are those of the lone sheet. A crystal's have r²SCAN's shift from spin–orbit coupling, which nothing else has, and a glass's lie in the tails of its bands. Against 10 measured levels of dangling bonds at Si and SiC under SiO₂, HSE06 was 0.58 eV off on average (28% of the gap). That failed our check, as it did no better between like cases than predicting no change. On Si its +1/0 levels were on average 0.31 eV too low (28%), and its 0/−1 levels 0.13 eV too high (12%). On SiC those of a C adatom over a second-layer C, which may not be the measured centre, were 2.01 eV too high (62%). Against 46 measured levels of main-group defects in bulk crystals, placed in the middle of such stacks' channels, HSE06 gave a value for 43, and was 0.13 eV off on average (7% of the gap). That missed our marks, but beat predicting no change between like cases. Against 24 measured levels of transition metals placed likewise, HSE06 was 0.18 eV off on average (13% of the gap). That passed our check. Against 9 measured levels in insulators, which are less surely assigned, HSE06 gave a value for 7, and was 0.54 eV off on average (8% of the insulator's calculated gap), mostly too low. That missed our marks, but beat predicting no change between like cases. Against 36 measured valence offsets at insulators, HSE06 was 0.73 eV off on average (36% of their size), mostly too low. That missed our marks, but beat predicting no change between like cases. HSE06's isotropic hyperfine couplings were a median of 22% from 9 measured ones. That missed our marks, but beat predicting no change between like cases."], "members": [{"member": "0%: a dangling bond on Si, backed by three Si, 0.7 Å into the Si from interface 4, the lower (001) face of Si under SiO₂ (at H116), from the valence edge of Si", "note": "In r²SCAN the search found a lower electronic state for charge +1, whose energy is given without a relaxation of its own.", "HSE06": 0.78, "HISS": 1.11, "TASK": 0.64, "r²SCAN": 0.53}, {"member": "48%: a dangling bond on Si, backed by three Si, 0.7 Å into the Si from interface 4, the lower (001) face of Si under SiO₂ (at H116), from the valence edge of Si", "note": "In r²SCAN the search found a lower electronic state for charge +1, whose energy is given without a relaxation of its own.", "HSE06": 0.78, "HISS": 1.11, "TASK": 0.63, "r²SCAN": 0.53}, {"member": "100%: a dangling bond on Si, backed by three Si, 0.7 Å into the Si from interface 4, the lower (001) face of Si under SiO₂ (at H116), from the valence edge of Si", "note": "In r²SCAN the search found a lower electronic state for charge +1, whose energy is given without a relaxation of its own.", "HSE06": 0.79, "HISS": 1.12, "TASK": 0.65, "r²SCAN": 0.54}], "agreement": {"margin": 0.05, "HISS against HSE06": {"on_each_member's_sign": {"agree": 3, "disagree": 0}, "on_each_pair's_order": {"agree": 0, "disagree": 0, "too_close_to_tell": 3}, "mean_difference": 0.33, "mean_absolute_difference_as_percent_of_the_mean_size": 42.1, "mean_absolute_difference_in_changes_between_members_as_percent_of_their_mean_size": null}, "TASK against HSE06": {"on_each_member's_sign": {"agree": 3, "disagree": 0}, "on_each_pair's_order": {"agree": 0, "disagree": 0, "too_close_to_tell": 3}, "mean_difference": -0.143, "mean_absolute_difference_as_percent_of_the_mean_size": 18.3, "mean_absolute_difference_in_changes_between_members_as_percent_of_their_mean_size": null}, "r²SCAN against HSE06": {"on_each_member's_sign": {"agree": 3, "disagree": 0}, "on_each_pair's_order": {"agree": 0, "disagree": 0, "too_close_to_tell": 3}, "mean_difference": -0.25, "mean_absolute_difference_as_percent_of_the_mean_size": 31.9, "mean_absolute_difference_in_changes_between_members_as_percent_of_their_mean_size": null}}}, {"quantity": "the formation energy of charge +1, in eV, from the site with its H, with atoms exchanged with their elements and the Fermi level at the valence edge that each member names", "methods_and_checks": ["Plane-wave PAW DFT, with waves that fade out about a cutoff of 510 eV and end at 561, the one k-point (¼, ¼, ¼) and 0.01 eV of Gaussian smearing. The meta-GGA r²SCAN and the screened hybrid HSE06 each relaxed all the atoms, at a fixed lattice. Each cell is a periodic stack of 200 to 350 atoms or so, and a charge's images are corrected for in a model of layered dielectrics. Each charge has the lowest form that a search found near that site with the charge kept at the defect. Where a level lies outside the stack's gap, one of its charges is only metastable, and may lie several eV over a form that gives its carrier to the bands. A layer's band edges are calculated apart, in the same functional on a k-mesh, and lined up by the potential at its inner atoms. They are the bulk material's, and lack a thin layer's confinement, though a monolayer's are those of the lone sheet. A crystal's have r²SCAN's shift from spin–orbit coupling, which nothing else has, and a glass's lie in the tails of its bands. Against 10 measured levels of dangling bonds at Si and SiC under SiO₂, HSE06 was 0.58 eV off on average (28% of the gap). That failed our check, as it did no better between like cases than predicting no change. On Si its +1/0 levels were on average 0.31 eV too low (28%), and its 0/−1 levels 0.13 eV too high (12%). On SiC those of a C adatom over a second-layer C, which may not be the measured centre, were 2.01 eV too high (62%). Against 46 measured levels of main-group defects in bulk crystals, placed in the middle of such stacks' channels, HSE06 gave a value for 43, and was 0.13 eV off on average (7% of the gap). That missed our marks, but beat predicting no change between like cases. Against 24 measured levels of transition metals placed likewise, HSE06 was 0.18 eV off on average (13% of the gap). That passed our check. Against 9 measured levels in insulators, which are less surely assigned, HSE06 gave a value for 7, and was 0.54 eV off on average (8% of the insulator's calculated gap), mostly too low. That missed our marks, but beat predicting no change between like cases. Against 36 measured valence offsets at insulators, HSE06 was 0.73 eV off on average (36% of their size), mostly too low. That missed our marks, but beat predicting no change between like cases. HSE06's isotropic hyperfine couplings were a median of 22% from 9 measured ones. That missed our marks, but beat predicting no change between like cases."], "members": [{"member": "0%: a dangling bond on Si, backed by three Si, 0.7 Å into the Si from interface 4, the lower (001) face of Si under SiO₂ (at H116), from the valence edge of Si", "note": "In r²SCAN the search found a lower electronic state for charge +1, whose energy is given without a relaxation of its own.", "HSE06": 1.11, "HISS": 1.11, "r²SCAN": 1.2}, {"member": "48%: a dangling bond on Si, backed by three Si, 0.7 Å into the Si from interface 4, the lower (001) face of Si under SiO₂ (at H116), from the valence edge of Si", "note": "In r²SCAN the search found a lower electronic state for charge +1, whose energy is given without a relaxation of its own.", "HSE06": 1.12, "HISS": 1.11, "r²SCAN": 1.2}, {"member": "100%: a dangling bond on Si, backed by three Si, 0.7 Å into the Si from interface 4, the lower (001) face of Si under SiO₂ (at H116), from the valence edge of Si", "note": "In r²SCAN the search found a lower electronic state for charge +1, whose energy is given without a relaxation of its own.", "HSE06": 1.09, "HISS": 1.09, "r²SCAN": 1.19}], "agreement": {"margin": 0.05, "all methods": {"on_each_member's_sign": {"agree": 3, "disagree": 0}, "on_each_pair's_order": {"agree": 0, "disagree": 0, "too_close_to_tell": 3}}, "HISS against HSE06": {"on_each_member's_sign": {"agree": 3, "disagree": 0}, "on_each_pair's_order": {"agree": 0, "disagree": 0, "too_close_to_tell": 3}, "mean_difference": -0.00333, "mean_absolute_difference_as_percent_of_the_mean_size": 0.3, "mean_absolute_difference_in_changes_between_members_as_percent_of_their_mean_size": null}, "r²SCAN against HSE06": {"on_each_member's_sign": {"agree": 3, "disagree": 0}, "on_each_pair's_order": {"agree": 0, "disagree": 0, "too_close_to_tell": 3}, "mean_difference": 0.09, "mean_absolute_difference_as_percent_of_the_mean_size": 8.1, "mean_absolute_difference_in_changes_between_members_as_percent_of_their_mean_size": null}}}, {"quantity": "the formation energy of charge 0, in eV, from the site with its H, with atoms exchanged with their elements", "methods_and_checks": ["Plane-wave PAW DFT, with waves that fade out about a cutoff of 510 eV and end at 561, the one k-point (¼, ¼, ¼) and 0.01 eV of Gaussian smearing. The meta-GGA r²SCAN and the screened hybrid HSE06 each relaxed all the atoms, at a fixed lattice. Each cell is a periodic stack of 200 to 350 atoms or so, and a charge's images are corrected for in a model of layered dielectrics. Each charge has the lowest form that a search found near that site with the charge kept at the defect. Where a level lies outside the stack's gap, one of its charges is only metastable, and may lie several eV over a form that gives its carrier to the bands. A layer's band edges are calculated apart, in the same functional on a k-mesh, and lined up by the potential at its inner atoms. They are the bulk material's, and lack a thin layer's confinement, though a monolayer's are those of the lone sheet. A crystal's have r²SCAN's shift from spin–orbit coupling, which nothing else has, and a glass's lie in the tails of its bands. Against 10 measured levels of dangling bonds at Si and SiC under SiO₂, HSE06 was 0.58 eV off on average (28% of the gap). That failed our check, as it did no better between like cases than predicting no change. On Si its +1/0 levels were on average 0.31 eV too low (28%), and its 0/−1 levels 0.13 eV too high (12%). On SiC those of a C adatom over a second-layer C, which may not be the measured centre, were 2.01 eV too high (62%). Against 46 measured levels of main-group defects in bulk crystals, placed in the middle of such stacks' channels, HSE06 gave a value for 43, and was 0.13 eV off on average (7% of the gap). That missed our marks, but beat predicting no change between like cases. Against 24 measured levels of transition metals placed likewise, HSE06 was 0.18 eV off on average (13% of the gap). That passed our check. Against 9 measured levels in insulators, which are less surely assigned, HSE06 gave a value for 7, and was 0.54 eV off on average (8% of the insulator's calculated gap), mostly too low. That missed our marks, but beat predicting no change between like cases. Against 36 measured valence offsets at insulators, HSE06 was 0.73 eV off on average (36% of their size), mostly too low. That missed our marks, but beat predicting no change between like cases. HSE06's isotropic hyperfine couplings were a median of 22% from 9 measured ones. That missed our marks, but beat predicting no change between like cases."], "members": [{"member": "0%: a dangling bond on Si, backed by three Si, 0.7 Å into the Si from interface 4, the lower (001) face of Si under SiO₂ (at H116), from the valence edge of Si", "note": "In r²SCAN the search found a lower electronic state for charge +1, whose energy is given without a relaxation of its own.", "HSE06": 1.03, "HISS": 1.11, "r²SCAN": 0.99}, {"member": "48%: a dangling bond on Si, backed by three Si, 0.7 Å into the Si from interface 4, the lower (001) face of Si under SiO₂ (at H116), from the valence edge of Si", "note": "In r²SCAN the search found a lower electronic state for charge +1, whose energy is given without a relaxation of its own.", "HSE06": 1.04, "HISS": 1.12, "r²SCAN": 0.99}, {"member": "100%: a dangling bond on Si, backed by three Si, 0.7 Å into the Si from interface 4, the lower (001) face of Si under SiO₂ (at H116), from the valence edge of Si", "note": "In r²SCAN the search found a lower electronic state for charge +1, whose energy is given without a relaxation of its own.", "HSE06": 1.03, "HISS": 1.11, "r²SCAN": 0.98}], "agreement": {"margin": 0.05, "all methods": {"on_each_member's_sign": {"agree": 3, "disagree": 0}, "on_each_pair's_order": {"agree": 0, "disagree": 0, "too_close_to_tell": 3}}, "HISS against HSE06": {"on_each_member's_sign": {"agree": 3, "disagree": 0}, "on_each_pair's_order": {"agree": 0, "disagree": 0, "too_close_to_tell": 3}, "mean_difference": 0.08, "mean_absolute_difference_as_percent_of_the_mean_size": 7.7, "mean_absolute_difference_in_changes_between_members_as_percent_of_their_mean_size": null}, "r²SCAN against HSE06": {"on_each_member's_sign": {"agree": 3, "disagree": 0}, "on_each_pair's_order": {"agree": 0, "disagree": 0, "too_close_to_tell": 3}, "mean_difference": -0.0467, "mean_absolute_difference_as_percent_of_the_mean_size": 4.5, "mean_absolute_difference_in_changes_between_members_as_percent_of_their_mean_size": null}}}, {"quantity": "the formation energy of charge −1, in eV, from the site with its H, with atoms exchanged with their elements and the Fermi level at the valence edge that each member names", "methods_and_checks": ["Plane-wave PAW DFT, with waves that fade out about a cutoff of 510 eV and end at 561, the one k-point (¼, ¼, ¼) and 0.01 eV of Gaussian smearing. The meta-GGA r²SCAN and the screened hybrid HSE06 each relaxed all the atoms, at a fixed lattice. Each cell is a periodic stack of 200 to 350 atoms or so, and a charge's images are corrected for in a model of layered dielectrics. Each charge has the lowest form that a search found near that site with the charge kept at the defect. Where a level lies outside the stack's gap, one of its charges is only metastable, and may lie several eV over a form that gives its carrier to the bands. A layer's band edges are calculated apart, in the same functional on a k-mesh, and lined up by the potential at its inner atoms. They are the bulk material's, and lack a thin layer's confinement, though a monolayer's are those of the lone sheet. A crystal's have r²SCAN's shift from spin–orbit coupling, which nothing else has, and a glass's lie in the tails of its bands. Against 10 measured levels of dangling bonds at Si and SiC under SiO₂, HSE06 was 0.58 eV off on average (28% of the gap). That failed our check, as it did no better between like cases than predicting no change. On Si its +1/0 levels were on average 0.31 eV too low (28%), and its 0/−1 levels 0.13 eV too high (12%). On SiC those of a C adatom over a second-layer C, which may not be the measured centre, were 2.01 eV too high (62%). Against 46 measured levels of main-group defects in bulk crystals, placed in the middle of such stacks' channels, HSE06 gave a value for 43, and was 0.13 eV off on average (7% of the gap). That missed our marks, but beat predicting no change between like cases. Against 24 measured levels of transition metals placed likewise, HSE06 was 0.18 eV off on average (13% of the gap). That passed our check. Against 9 measured levels in insulators, which are less surely assigned, HSE06 gave a value for 7, and was 0.54 eV off on average (8% of the insulator's calculated gap), mostly too low. That missed our marks, but beat predicting no change between like cases. Against 36 measured valence offsets at insulators, HSE06 was 0.73 eV off on average (36% of their size), mostly too low. That missed our marks, but beat predicting no change between like cases. HSE06's isotropic hyperfine couplings were a median of 22% from 9 measured ones. That missed our marks, but beat predicting no change between like cases."], "members": [{"member": "0%: a dangling bond on Si, backed by three Si, 0.7 Å into the Si from interface 4, the lower (001) face of Si under SiO₂ (at H116), from the valence edge of Si", "note": "In r²SCAN the search found a lower electronic state for charge +1, whose energy is given without a relaxation of its own.", "HSE06": 1.81, "HISS": 2.22, "r²SCAN": 1.52}, {"member": "48%: a dangling bond on Si, backed by three Si, 0.7 Å into the Si from interface 4, the lower (001) face of Si under SiO₂ (at H116), from the valence edge of Si", "note": "In r²SCAN the search found a lower electronic state for charge +1, whose energy is given without a relaxation of its own.", "HSE06": 1.82, "HISS": 2.22, "r²SCAN": 1.52}, {"member": "100%: a dangling bond on Si, backed by three Si, 0.7 Å into the Si from interface 4, the lower (001) face of Si under SiO₂ (at H116), from the valence edge of Si", "note": "In r²SCAN the search found a lower electronic state for charge +1, whose energy is given without a relaxation of its own.", "HSE06": 1.82, "HISS": 2.23, "r²SCAN": 1.52}], "agreement": {"margin": 0.05, "all methods": {"on_each_member's_sign": {"agree": 3, "disagree": 0}, "on_each_pair's_order": {"agree": 0, "disagree": 0, "too_close_to_tell": 3}}, "HISS against HSE06": {"on_each_member's_sign": {"agree": 3, "disagree": 0}, "on_each_pair's_order": {"agree": 0, "disagree": 0, "too_close_to_tell": 3}, "mean_difference": 0.407, "mean_absolute_difference_as_percent_of_the_mean_size": 22.4, "mean_absolute_difference_in_changes_between_members_as_percent_of_their_mean_size": null}, "r²SCAN against HSE06": {"on_each_member's_sign": {"agree": 3, "disagree": 0}, "on_each_pair's_order": {"agree": 0, "disagree": 0, "too_close_to_tell": 3}, "mean_difference": -0.297, "mean_absolute_difference_as_percent_of_the_mean_size": 16.3, "mean_absolute_difference_in_changes_between_members_as_percent_of_their_mean_size": null}}}]}